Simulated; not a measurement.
{"formula": "Ag2CdSnSe4", "space_group": "Pm", "property": "plasma frequency and Fermi velocity", "method": {"name": "r²SCAN+rVV10", "program": "The DFT code and BoltzTraP2 26.3.1", "known_error": "In our tests on 28 metals, its plasma frequencies missed the measured ones by 13% in the median and were mostly too high, most of all in the magnets Fe and FeSn, at 1.7 and 2.6 times the measured."}, "notes": ["BoltzTraP2 interpolated the bands from 14534 irreducible k-points. The sums over the Fermi surface are at 300 K, without spin–orbit coupling. The plasma frequency is Drude's, unscreened. All electrons are taken to have one mean free path λ, which isn't calculated. Correlations that make electrons heavier are left out.", "The remaining notes are on the crystal's structure and ground state.", "r²SCAN+rVV10 puts Cu's and Ag's filled d levels too high, so such a compound's gap is typically 0.6 to 1.1 eV too narrow, and can close."], "caution": "Some of these results are doubtful; see the notes after them.", "structure": {"cell": {"a": 7.031, "b": 4.192, "c": 7.519, "beta": 89.52}, "sites": [["Ag", "1a", 0, 0, 0], ["Ag", "1a", 0.4876, 0, 0.3704], ["Cd", "1b", 0.0337, 0.5, 0.5001], ["Sn", "1b", 0.5033, 0.5, 0.8326], ["Se", "1a", 0.1259, 0, 0.3223], ["Se", "1a", 0.6266, 0, 1.0174], ["Se", "1b", 0.1446, 0.5, 0.8355], ["Se", "1b", 0.6471, 0.5, 0.5246]], "relaxed_in": "r²SCAN+rVV10", "starting_structure": "a calculated one from the Materials Project"}, "values": {"plasma_frequency_eV": 0.35, "rms_fermi_velocity_1e5_m_per_s": 1.88, "resistivity_times_mean_free_path_1e-16_ohm_m2": 830, "lowest_plasma_frequency_eV": 0.28, "highest_plasma_frequency_eV": 0.44, "resistivity_times_mean_free_path_along_best_axis_1e-16_ohm_m2": 505, "resistivity_times_mean_free_path_along_worst_axis_1e-16_ohm_m2": null}, "ground_state": {"method": "r²SCAN+rVV10", "program": "dft", "energy_above_hull_meV_per_atom": 65, "magnetic_order": "none"}, "notes_on_the_results": {"notes": ["The plasma frequency is 0.44 eV along b, 0.32 at 7° from [101] and 0.28 at 3° from [10−1], with a root mean square of 0.35. On their own k-mesh, these sums have 0.038 states per eV and atom at the Fermi level.", "The resistivity times λ is 505 × 10⁻¹⁶ Ω m² along b, 1100 at 14° from [101] and 1500 at 10° from [10−1], with a harmonic mean of 830. A product of over 999 isn't given as a value, since it is only rough, and the k-mesh's noise can make it far too low.", "In this method it has few carriers, whose number rests on a slight overlap of the bands, so these figures are only rough.", "The remaining notes are on the crystal's structure and ground state.", "Another structure of this formula, one from OQMD in space group I-42m, lies 51 meV per atom below the crystal."]}, "run_times": {"this_property": ["r²SCAN+rVV10 single point with band energies, 22 runs (8 atoms, 216 k-points): from 14 s (bands at 95 k-points) to 76 s (bands at 1,702 k-points) on 16 vCPUs (AMD EPYC), summing to 18 min.", "BoltzTraP2, band interpolation and Boltzmann transport, 4 runs (8 atoms, 4 bands): from 2 s (95 irreducible k-points) to 20 s (1,884 irreducible k-points) on 4 vCPUs (AMD EPYC), summing to 27 s.", "BoltzTraP2, band interpolation and Boltzmann transport, 2 runs (8 atoms, 4 bands): 62 s (5,106 irreducible k-points) and 12 min (14,534 irreducible k-points) on 32 vCPUs (Intel Xeon).", "Together these used 11 vCPU-hours."]}}